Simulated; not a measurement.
{"formula": "SiC", "space_group": "P6_3mc", "property": "a dopant's or impurity's charge states, levels and formation energy", "of": {"defect": "interstitial P"}, "series": ["Guests between the atoms in SiC (P6_3mc)", "P between the atoms in different crystals"], "results": {"r²SCAN": {"method": {"name": "r²SCAN supercell at one k-point, searched from several starting structures in PBEsol, with more supplied afterwards, corrected for its size, and set against HSE06's band edges, with the energies of the states that are stable or nearly so from a larger supercell of 184 atoms", "program": "VASP 6.6.1 for the supercells and the alignment of the band edges, and our DFT code for the host's permittivities, gap in HSE06 and competing phases, with our own scripts for the search, the relaxations and the size correction", "known_error": "As it's run here, against 10 measured levels of interstitials (all in Si or Ge), this method was 0.08 eV off on average, or 7% of the gap (18% at worst), where guessing mid-gap is 27% off. Any that it didn't find in the gap (2) count as at its edge. That passed our mark. The tests of the method as it's run here weren't blind: the calculation, and our rules for which values count, were refined after results on those cases had been seen, though nothing was fitted to them. Formation energies were checked only for 8 interstitial 3d metals in Si, and were 0.43 eV (16%) from measured ones on average, and mostly too low.", "formation_energies": "They are VASP's, all raised by 0.04 eV, which is our DFT code's difference from it on single points at a charge of +1, each with its own elements. That is because VASP's PAW files here are lighter. At a charge of +5 the shifted energy still lies about 0.12 eV above our DFT code's."}, "values": {"host_band_gap_in_HSE06_eV": 3.14, "stable_charges": [5, 3, 2, 1, 0, -1], "transition_levels": [{"charges": "+5/+3", "above_valence_band_eV": 0.35, "below_conduction_band_eV": 2.79}, {"charges": "+3/+2", "above_valence_band_eV": 0.64, "below_conduction_band_eV": 2.49}, {"charges": "+2/+1", "above_valence_band_eV": 1.11, "below_conduction_band_eV": 2.03}, {"charges": "+1/0", "above_valence_band_eV": 2.25, "below_conduction_band_eV": 0.89}, {"charges": "0/-1", "above_valence_band_eV": 2.65, "below_conduction_band_eV": 0.49}], "formation_energy_with_fermi_level_at_valence_band_top_eV": {"+5": 3.85, "+4": 4.75, "+3": 4.55, "+2": 5.2, "+1": 6.3, "0": 8.55, "-1": 11.2, "-2": 15.27}, "formation_energy_with_fermi_level_in_mid_gap_eV": 7.87, "growth_for_these_energies": {"favours_the_defect": "most", "chemical_potentials_from_elements_at_0_K_eV": {"P": 0.0}, "in_equilibrium_with": ["elemental P"]}, "unpaired_electrons": {"+5": 0, "+3": 0, "+2": 1, "+1": 2, "0": 1, "-1": 0}, "capture_of_a_carrier": {"charge_before": 2, "captures": "electron", "zero_phonon_line_eV": 2.03, "relaxation_energy_eV": 0.5, "mean_phonon_energy_meV": null, "huang_rhys_factor": null, "classical_barrier_to_nonradiative_capture_eV": null, "emission_peak_if_radiative_eV": 1.53, "emission_width_at_300_K_eV": null}}, "bader_charges": {"method": "Bader's partition of r²SCAN's density in our DFT code, on VASP's structures and spins, in units of e. They are usually much smaller than formal charges.", "by_the_cell's_charge": {"+5": {"guest": 2.48, "nearest_neighbours": [{"element": "C", "count": 4, "mean_charge": -2.65, "in_the_perfect_crystal": -2.89}]}, "+3": {"guest": -2.14, "nearest_neighbours": [{"element": "Si", "count": 4, "mean_charge": 2.86, "in_the_perfect_crystal": 2.89}]}, "+2": {"guest": -2.13, "nearest_neighbours": [{"element": "Si", "count": 4, "mean_charge": 2.86, "in_the_perfect_crystal": 2.89}]}, "+1": {"guest": -2.14, "nearest_neighbours": [{"element": "Si", "count": 4, "mean_charge": 2.86, "in_the_perfect_crystal": 2.89}]}, "0": {"guest": -2.12, "nearest_neighbours": [{"element": "Si", "count": 4, "mean_charge": 2.85, "in_the_perfect_crystal": 2.89}, {"element": "C", "count": 1, "mean_charge": -1.58, "in_the_perfect_crystal": -2.89}]}, "−1": {"guest": -2.18, "nearest_neighbours": [{"element": "Si", "count": 4, "mean_charge": 2.86, "in_the_perfect_crystal": 2.89}, {"element": "C", "count": 1, "mean_charge": -1.96, "in_the_perfect_crystal": -2.89}]}}}, "second_code": {"method": "Our DFT code repeated the stable states in r²SCAN as single points on VASP's structures and spins, with its own PAW files and its own energies of the elements. It then searched each for a lower electronic state, with the spin free and the atoms held. The structures, the band edges, any change in a larger supercell and any hydrogen-like estimate are taken from the first calculation, so those aren't checked.", "levels_above_valence_band": {"(+5/+3)": {"VASP_eV": 0.35, "dft_eV": 0.38, "difference_as_percent_of_the_gap": 1.0}, "(+3/+2)": {"VASP_eV": 0.64, "dft_eV": 0.69, "difference_as_percent_of_the_gap": 1.4}, "(+2/+1)": {"VASP_eV": 1.11, "dft_eV": 1.13, "difference_as_percent_of_the_gap": 0.6}, "(+1/0)": {"VASP_eV": 2.25, "dft_eV": 2.22, "difference_as_percent_of_the_gap": -1.0}, "(0/−1)": {"VASP_eV": 2.65, "dft_eV": 2.63, "difference_as_percent_of_the_gap": -0.6}}, "formation_energy_from_the_elements_in_mid_gap": {"VASP_eV": 7.83, "dft_eV": 7.87, "difference_as_percent": 0.5}, "search_by_charge": {"+5": "It found no state more than 0.05 eV lower.", "+3": "It found no state more than 0.05 eV lower.", "+2": "It found no state more than 0.05 eV lower.", "+1": "It found no state more than 0.05 eV lower.", "0": "It found no state more than 0.05 eV lower.", "−1": "It found no state more than 0.05 eV lower."}}, "g0w0": {"method": "Our DFT code ran G₀W₀ from r²SCAN, without spin–orbit coupling, on the host's own cell, with a k-mesh of 6×6×2, and on the defect's closed shells, with the supercell's 96 sites and one k-point. A closed shell's quasiparticle gives the level with the atoms held, and our own code corrects that for the cell's size, taking its charge as a point. VASP's energy of the relaxation that follows is added where an electron leaves, and subtracted where one arrives. A level that takes several electrons at once is the mean of its steps. These levels weren't converged in the cell's size or checked against measurements, and a d or f level can depend strongly on the functional from which G₀W₀ starts.", "host's_gap_eV": 3.47, "levels": {"(+3/+2)": {"r²SCAN's_level_as_percent_of_HSE06's_gap": 21, "G₀W₀'s_level_above_its_valence_band_eV": 0.66, "as_percent_of_its_gap": 19, "steps": [{"from_charge": 3, "to_charge": 2, "G₀W₀'s_level_with_the_atoms_held_eV": 1.06, "r²SCAN's_relaxation_energy_eV": 0.42, "change_in_a_larger_supercell_eV": 0.02}]}, "(0/−1)": {"r²SCAN's_level_as_percent_of_HSE06's_gap": 84, "G₀W₀'s_level_above_its_valence_band_eV": 2.73, "as_percent_of_its_gap": 79, "steps": [{"from_charge": -1, "to_charge": 0, "G₀W₀'s_level_with_the_atoms_held_eV": 2.28, "r²SCAN's_relaxation_energy_eV": 0.39, "change_in_a_larger_supercell_eV": 0.07}]}}}}, "HSE06": {"method": {"name": "HSE06 supercell at one k-point, with the atoms relaxed from where r²SCAN left them after a search in PBEsol, and from the structures that were supplied afterwards, and corrected for its size, with r²SCAN's changes of energy in a larger supercell of 184 atoms", "program": "Our DFT code, after the semilocal runs in VASP 6.6.1, with our own scripts for the search, the relaxations and the size correction", "known_error": "As it's run here, against 9 measured levels of interstitials (all in Si or Ge), this method was 0.13 eV off on average, or 12% of the gap (28% at worst), where guessing mid-gap is 26% off. Any that it didn't find in the gap (2) count as at its edge. That missed our pass mark, since it lacked over a fifth of the levels. It gave no value for 1 more. The tests of the method as it's run here weren't blind: the calculation, and our rules for which values count, were refined after results on those cases had been seen, though nothing was fitted to them."}, "values": {"host_band_gap_eV": 3.14, "stable_charges": [5, 3, 2, 1, 0, -1], "transition_levels": [{"charges": "+5/+3", "above_valence_band_eV": 0.41, "below_conduction_band_eV": 2.73}, {"charges": "+3/+2", "above_valence_band_eV": 0.57, "below_conduction_band_eV": 2.57}, {"charges": "+2/+1", "above_valence_band_eV": 1.02, "below_conduction_band_eV": 2.11}, {"charges": "+1/0", "above_valence_band_eV": 2.05, "below_conduction_band_eV": 1.09}, {"charges": "0/-1", "above_valence_band_eV": 2.53, "below_conduction_band_eV": 0.61}], "capture_of_a_carrier": {"charge_before": 0, "captures": "hole", "zero_phonon_line_eV": 2.05, "relaxation_energy_eV": 1.07, "mean_phonon_energy_meV": null, "huang_rhys_factor": null, "classical_barrier_to_nonradiative_capture_eV": null, "emission_peak_if_radiative_eV": 0.98, "emission_width_at_300_K_eV": null}}}, "DD-RSH-CAM": {"method": {"name": "DD-RSH-CAM supercell at one k-point, with the atoms relaxed from where r²SCAN left them after a search in PBEsol, and from the structures that were supplied afterwards, and corrected for its size, with r²SCAN's changes of energy in a larger supercell of 184 atoms", "program": "Our DFT code, after the semilocal runs in VASP 6.6.1, with our own scripts for the search, the relaxations and the size correction", "known_error": "As it's run here, against 9 measured levels of interstitials (all in Si or Ge), this method was 0.23 eV off on average, or 20% of the gap (54% at worst), and mostly too high, where guessing mid-gap is 26% off. Any that it didn't find in the gap (2) count as at its edge. That missed our pass mark, since it lacked over a fifth of the levels. It gave no value for 1 more. The tests of the method as it's run here weren't blind: the calculation, and our rules for which values count, were refined after results on those cases had been seen, though nothing was fitted to them."}, "values": {"host_band_gap_eV": 3.34, "stable_charges": [5, 3, 2, 1, 0, -1], "transition_levels": [{"charges": "+5/+3", "above_valence_band_eV": 0.51, "below_conduction_band_eV": 2.83}, {"charges": "+3/+2", "above_valence_band_eV": 0.73, "below_conduction_band_eV": 2.61}, {"charges": "+2/+1", "above_valence_band_eV": 1.18, "below_conduction_band_eV": 2.16}, {"charges": "+1/0", "above_valence_band_eV": 2.22, "below_conduction_band_eV": 1.12}, {"charges": "0/-1", "above_valence_band_eV": 2.67, "below_conduction_band_eV": 0.67}], "capture_of_a_carrier": {"charge_before": 2, "captures": "electron", "zero_phonon_line_eV": 2.16, "relaxation_energy_eV": 0.53, "mean_phonon_energy_meV": null, "huang_rhys_factor": null, "classical_barrier_to_nonradiative_capture_eV": null, "emission_peak_if_radiative_eV": 1.63, "emission_width_at_300_K_eV": null}}}}, "agreement": "The functionals r²SCAN, HSE06 and DD-RSH-CAM agree that this defect can turn positive (a donor level) or negative (an acceptor level), and that it is stable at a charge of +5, +3, +2, +1, 0 and −1. A level counts here however deep it is, and needn't dope the crystal. Of the levels that can be compared, (+1/0) differs most: r²SCAN, HSE06 and DD-RSH-CAM put it 72%, 65% and 66% of the way up their gaps, and differ by 7% of the gap. These results aren't independent: they share the structures that were supplied, the hybrids otherwise start from r²SCAN's structures and spins, or from each other's, and try no other charge, and r²SCAN takes HSE06's band edges.", "formation_energy_from_the_elements_in_mid_gap": {"about": "The guest comes from its element at 0 K, and any atom that it replaces returns to its own, so no compound limits their chemical potentials. The Fermi level is in the middle of HSE06's gap, and each method has its own lowest charge there. The elements have r²SCAN's structures and magnetic orders in each method, but for weak moments and moves worth under 0.05 eV, and any change that r²SCAN found in a larger supercell is added in each. Unless it's noted otherwise, the r²SCAN and rev-vdW-DF2 values are VASP's, shifted by our DFT code's difference from it on single points in r²SCAN. The HSE06 value comes from the same code and supercells as its levels, with no dispersion forces. The rev-vdW-DF2 value comes from single points in VASP on r²SCAN's structures and spins, at each charge within 0.5 eV of the lowest in r²SCAN. HSE06's and rev-vdW-DF2's formation energies haven't been checked against measurements.", "r²SCAN": {"program": "VASP, shifted towards our DFT code", "charge": 1, "energy_eV": 7.87}, "HSE06": {"program": "our DFT code", "charge": 1, "energy_eV": 7.93, "by_charge_with_fermi_level_at_valence_band_top_eV": {"+5": 3.96, "+3": 4.77, "+2": 5.34, "+1": 6.37, "0": 8.41, "−1": 10.94}}, "rev-vdW-DF2": {"program": "VASP, shifted towards our DFT code", "charge": 1, "energy_eV": 8.12}, "agreement": {"on_the_sign": "they agree", "spread_eV": 0.25, "spread_as_percent_of_the_mean_size": 3}}, "explaining_quantities": {"about": "These are for the first supercell, and the charges that came out stable, except those whose energy is only an estimate. Each functional relaxes from the last one's structure, and stops once it's predicted to gain under 8 meV more (16 in r²SCAN, after its first step), so distances may be a few hundredths of an Å off its own minimum, or still the last one's. One k-point can split bonds that should be equal, by as much as 6% for a soft centre in a narrow gap, and so a splitting of that size doesn't show a real distortion. A guest's move off its site may be false too. Orbitals are Kohn–Sham ones at the supercell's one k-point, which misses the band edges, and count from that functional's own valence-band top with no correction for the cell's charge, so they aren't transition levels. The nearest atoms needn't all be bonded.", "host_band_edges_on_r²SCAN's_structure_with_the_mean_potentials_aligned": {"r²SCAN": {"valence_band_top_eV": 0.0, "conduction_band_bottom_eV": 2.61}, "HSE06": {"valence_band_top_eV": -0.48, "conduction_band_bottom_eV": 2.66}}, "host_static_permittivity_in_r²SCAN_principal_values": [9.8, 9.8, 10.4], "r²SCAN": {"moments_and_shares": "within VASP's atomic spheres", "by_charge": {"+5": {"nearest_atoms_Å": {"C": [1.75, 1.76, 1.9, 1.91]}, "largest_move_of_a_host_atom_Å": 2.22, "the_cell's_moment_μB": 0, "highest_filled_orbital": {"eV": -0.33, "percent_on_the_guest": 0}, "lowest_empty_orbital": {"eV": 2.18, "percent_on_the_guest": 11}}, "+3": {"nearest_atoms_Å": {"Si": [2.15, 2.16, 2.16, 2.18]}, "largest_move_of_a_host_atom_Å": 3.12, "the_cell's_moment_μB": 0, "highest_filled_orbital": {"eV": -0.26, "percent_on_the_guest": 1}, "lowest_empty_orbital": {"eV": 1.16, "percent_on_the_guest": 0}}, "+2": {"nearest_atoms_Å": {"Si": [2.15, 2.15, 2.17, 2.17]}, "largest_move_of_a_host_atom_Å": 2.97, "the_cell's_moment_μB": 1, "moment_on_the_guest_μB": 0.0, "highest_filled_orbital": {"eV": 0.57, "percent_on_the_guest": 1}, "lowest_empty_orbital": {"eV": 1.42, "percent_on_the_guest": 0}}, "+1": {"nearest_atoms_Å": {"Si": [2.17, 2.17, 2.17, 2.2]}, "largest_move_of_a_host_atom_Å": 3.05, "the_cell's_moment_μB": 2, "moment_on_the_guest_μB": 0.0, "highest_filled_orbital": {"eV": 0.98, "percent_on_the_guest": 0}, "lowest_empty_orbital": {"eV": 2.27, "percent_on_the_guest": 0}}, "0": {"no_atom_moved_in_this_functional": true, "nearest_atoms_Å": {"Si": [2.15, 2.16, 2.16, 2.16], "C": [2.53]}, "largest_move_of_a_host_atom_Å": 2.58, "the_cell's_moment_μB": 1, "moment_on_the_guest_μB": 0.03, "highest_filled_orbital": {"eV": 1.25, "percent_on_the_guest": 7}, "lowest_empty_orbital": {"eV": 2.18, "percent_on_the_guest": 6}}, "-1": {"nearest_atoms_Å": {"Si": [2.11, 2.15, 2.15, 2.16], "C": [2.57]}, "largest_move_of_a_host_atom_Å": 2.53, "the_cell's_moment_μB": 0, "highest_filled_orbital": {"eV": 1.7, "percent_on_the_guest": 10}, "lowest_empty_orbital": {"eV": 2.99, "percent_on_the_guest": 0}}}}, "HSE06": {"moments_and_shares": "Hirshfeld's and Voronoi's, in our DFT code", "by_charge": {"+5": {"nearest_atoms_Å": {"C": [1.75, 1.75, 1.89, 1.91]}, "largest_move_of_a_host_atom_Å": 2.23, "the_cell's_moment_μB": 0, "highest_filled_orbital": {"eV": -0.33, "percent_on_the_guest": 0}, "lowest_empty_orbital": {"eV": 2.75, "percent_on_the_guest": 6}}, "+3": {"nearest_atoms_Å": {"Si": [2.14, 2.16, 2.16, 2.18]}, "largest_move_of_a_host_atom_Å": 3.12, "the_cell's_moment_μB": 0, "highest_filled_orbital": {"eV": -0.27, "percent_on_the_guest": 1}, "lowest_empty_orbital": {"eV": 1.87, "percent_on_the_guest": 1}}, "+2": {"nearest_atoms_Å": {"Si": [2.15, 2.16, 2.17, 2.17]}, "largest_move_of_a_host_atom_Å": 2.97, "the_cell's_moment_μB": 1, "moment_on_the_guest_μB": 0.02, "highest_filled_orbital": {"eV": 0.57, "percent_on_the_guest": 2}, "lowest_empty_orbital": {"eV": 2.11, "percent_on_the_guest": 0}}, "+1": {"nearest_atoms_Å": {"Si": [2.16, 2.16, 2.16, 2.19]}, "largest_move_of_a_host_atom_Å": 3.05, "the_cell's_moment_μB": 2, "moment_on_the_guest_μB": 0.02, "highest_filled_orbital": {"eV": 0.96, "percent_on_the_guest": 2}, "lowest_empty_orbital": {"eV": 2.82, "percent_on_the_guest": 0}}, "0": {"nearest_atoms_Å": {"Si": [2.16, 2.16, 2.16, 2.16], "C": [2.54]}, "largest_move_of_a_host_atom_Å": 2.59, "the_cell's_moment_μB": 1, "moment_on_the_guest_μB": 0.07, "highest_filled_orbital": {"eV": 1.33, "percent_on_the_guest": 7}, "lowest_empty_orbital": {"eV": 2.75, "percent_on_the_guest": 6}}, "-1": {"nearest_atoms_Å": {"Si": [2.12, 2.15, 2.16, 2.16], "C": [2.57]}, "largest_move_of_a_host_atom_Å": 2.53, "the_cell's_moment_μB": 0, "highest_filled_orbital": {"eV": 1.76, "percent_on_the_guest": 9}, "lowest_empty_orbital": {"eV": 3.52, "percent_on_the_guest": 2}}}}, "DD-RSH-CAM": {"moments_and_shares": "Hirshfeld's and Voronoi's, in our DFT code", "by_charge": {"+5": {"nearest_atoms_Å": {"C": [1.75, 1.76, 1.89, 1.91]}, "largest_move_of_a_host_atom_Å": 2.23, "the_cell's_moment_μB": 0, "highest_filled_orbital": {"eV": -0.34, "percent_on_the_guest": 0}, "lowest_empty_orbital": {"eV": 2.98, "percent_on_the_guest": 6}}, "+3": {"nearest_atoms_Å": {"Si": [2.14, 2.16, 2.16, 2.18]}, "largest_move_of_a_host_atom_Å": 3.12, "the_cell's_moment_μB": 0, "highest_filled_orbital": {"eV": -0.28, "percent_on_the_guest": 1}, "lowest_empty_orbital": {"eV": 2.18, "percent_on_the_guest": 1}}, "+2": {"nearest_atoms_Å": {"Si": [2.15, 2.16, 2.17, 2.17]}, "largest_move_of_a_host_atom_Å": 2.97, "the_cell's_moment_μB": 1, "moment_on_the_guest_μB": 0.03, "highest_filled_orbital": {"eV": 0.57, "percent_on_the_guest": 2}, "lowest_empty_orbital": {"eV": 2.42, "percent_on_the_guest": 0}}, "+1": {"nearest_atoms_Å": {"Si": [2.16, 2.16, 2.16, 2.19]}, "largest_move_of_a_host_atom_Å": 3.05, "the_cell's_moment_μB": 2, "moment_on_the_guest_μB": 0.02, "highest_filled_orbital": {"eV": 0.95, "percent_on_the_guest": 2}, "lowest_empty_orbital": {"eV": 3.09, "percent_on_the_guest": 0}}, "0": {"nearest_atoms_Å": {"Si": [2.16, 2.16, 2.16, 2.17], "C": [2.54]}, "largest_move_of_a_host_atom_Å": 2.59, "the_cell's_moment_μB": 1, "moment_on_the_guest_μB": 0.07, "highest_filled_orbital": {"eV": 1.33, "percent_on_the_guest": 6}, "lowest_empty_orbital": {"eV": 3.01, "percent_on_the_guest": 6}}, "-1": {"nearest_atoms_Å": {"Si": [2.12, 2.15, 2.16, 2.16], "C": [2.57]}, "largest_move_of_a_host_atom_Å": 2.53, "the_cell's_moment_μB": 0, "highest_filled_orbital": {"eV": 1.76, "percent_on_the_guest": 9}, "lowest_empty_orbital": {"eV": 3.74, "percent_on_the_guest": 1}}}}}, "structure": {"host": {"relaxed_in": "r²SCAN", "relaxed_by": "our DFT code", "cell": {"a": 3.078, "c": 10.077}, "sites": [["Si", "2a", 0, 0, 0], ["Si", "2b", "1/3", "2/3", 0.2501], ["C", "2a", 0, 0, 0.1874], ["C", "2b", "1/3", "2/3", 0.4381]], "starting_structure": "a calculated one from the Alexandria database"}, "defect_in_r²SCAN": {"supercell_vectors_Å": [[0.0, 0.0, 10.077], [9.233, 5.331, 0.0], [0.0, 10.662, 0.0]], "the_16_nearest_atoms_from_the_guest_by_charge_Å": {"+5": [["C", -1.51, 0.74, -0.51], ["C", 1.51, 0.74, -0.51], ["C", 0.0, -1.84, -0.45], ["C", 0.0, -0.19, 1.9], ["Si", 0.0, -1.96, 1.39], ["Si", -1.53, 2.56, 0.12], ["Si", 1.53, 2.56, 0.12], ["Si", -1.55, 0.75, -2.45], ["Si", 1.54, 0.75, -2.45], ["C", 0.0, -0.15, -3.03], ["Si", 3.09, -0.15, 0.11], ["Si", -3.1, -0.15, 0.11], ["Si", 0.0, -1.93, -2.48], ["Si", 0.0, 1.69, 2.66], ["Si", 1.71, -2.88, -0.01], ["Si", -1.71, -2.88, -0.01]], "+3": [["Si", -1.51, 1.23, 0.91], ["Si", 0.05, 0.02, -2.16], ["Si", 0.04, -2.02, 0.78], ["Si", 1.77, 1.03, 0.76], ["C", -3.02, -0.5, -0.34], ["C", 0.04, 1.82, -2.51], ["C", 1.61, -0.9, -2.51], ["C", 1.6, -2.69, 0.04], ["C", -1.48, -0.94, -2.59], ["C", 3.13, 0.02, 0.04], ["C", -1.48, -2.77, 0.03], ["C", 1.61, 2.73, 0.04], ["C", 0.04, -1.79, 2.62], ["C", -1.5, 2.81, 0.04], ["C", 1.61, 0.92, 2.61], ["C", -3.13, 0.53, 0.39]], "+2": [["Si", 1.83, -0.69, 0.88], ["Si", -1.79, -0.96, 0.71], ["Si", -0.04, 0.05, -2.17], ["Si", -0.02, 2.06, 0.7], ["C", 1.01, -2.7, -0.37], ["C", -1.61, -0.85, 2.54], ["C", 1.52, -0.84, -2.62], ["C", -3.15, 0.06, -0.01], ["C", -1.61, -0.85, -2.58], ["C", -1.71, -2.66, -0.03], ["C", -0.04, 1.87, 2.55], ["C", 3.16, 0.14, -0.02], ["C", -1.57, 2.75, -0.01], ["C", 1.54, -0.79, 2.65], ["C", 1.52, 2.78, -0.01], ["C", -0.05, 1.86, -2.57]], "+1": [["Si", 0.3, -0.17, -2.14], ["Si", 0.04, 2.01, 0.8], ["Si", -1.73, -1.04, 0.8], ["Si", 1.78, -1.03, 0.76], ["C", -1.91, 1.11, -1.94], ["C", 1.61, 2.68, 0.09], ["C", -1.52, -2.73, 0.09], ["Si", 0.1, -0.06, 3.15], ["C", -1.08, 0.62, -2.9], ["C", 0.12, -1.94, -2.49], ["C", 1.74, 0.87, -2.49], ["C", -1.54, 2.77, 0.21], ["C", -3.16, -0.05, 0.21], ["C", 3.18, -0.03, 0.08], ["C", -1.51, -0.93, 2.64], ["C", 0.05, 1.77, 2.64]], "0": [["Si", -0.03, 0.04, -2.15], ["Si", 1.84, -0.87, 0.7], ["Si", -0.03, 2.04, 0.69], ["Si", -1.79, -0.98, 0.7], ["C", 0.71, -2.42, -0.21], ["C", 1.54, -0.87, 2.54], ["C", -1.61, -0.87, 2.54], ["C", 1.54, -0.81, -2.62], ["C", -0.04, 1.85, 2.54], ["C", -1.59, -0.87, -2.57], ["C", -3.15, 0.05, -0.01], ["C", 1.51, 2.78, -0.01], ["C", -1.56, 2.75, -0.01], ["C", 3.17, 0.16, -0.01], ["C", -0.04, 1.85, -2.58], ["C", -1.8, -2.68, 0.0]], "-1": [["Si", -0.03, 2.01, 0.67], ["Si", -0.01, -0.04, -2.14], ["Si", -1.75, -1.06, 0.67], ["Si", 1.79, -1.02, 0.65], ["C", 0.76, -2.45, -0.19], ["C", -0.02, 1.77, 2.52], ["C", 1.55, -0.97, 2.51], ["C", 1.53, 2.7, -0.04], ["C", -1.57, 2.7, -0.04], ["C", -3.13, -0.04, -0.02], ["C", -1.59, -0.96, 2.52], ["C", 3.14, 0.06, -0.03], ["C", -0.03, 1.77, -2.61], ["C", -1.58, -0.96, -2.59], ["C", 1.54, -0.92, -2.64], ["C", -1.77, -2.76, -0.02]]}}}, "notes": {"on all the methods": ["Charges from +5 to −3 were calculated, in a supercell of 96 atoms whose images lie 10.1 Å apart. There, at one mean-value k-point, away from Γ, VASP relaxed 151 defect structures with PBEsol, and then, with r²SCAN, the best at each charge that the defect held. A relaxation stops, often at its first step in the second functional, once it is predicted to gain under 4 meV more in the first or 8 meV in the second (16 after its first step), and that gain is counted. One that runs out of steps may have up to 50 meV left. The size correction (after Kumagai and Oba) uses a static permittivity of 9.8 to 10.4 by axis. Of the structures in PBEsol, 72 began from random places, at charges of +5, +3, +1, 0, −1 and −2, and three of these came to no usable end. Where PBEsol left other forms near the best there, the lowest few were relaxed in r²SCAN too. Last, twelve in PBEsol began from the best structure of a nearby charge. That stage, with its finds carried to nearby charges, lowered the first supercell's own state by 0.24 eV at +2, 0.09 eV at 0, 0.08 eV at −1 and 0.05 eV at −2. After all that, six more structures were supplied, since other runs of ours suggested a lower state or a further stable charge. At +2, 0 and −1 there were three that we had reached by relaxations, at this charge or others, from a structure that a separate search of ours by DFT had found for the same defect in another supercell. At +4 there was one that we had reached by relaxations, at this charge or others, from a starting structure with the guest in a host atom's place and that atom beside it. At +3 and +1 there were two that we had reached by relaxations, at this charge or others, from a structure that our searches by DFT had found for another guest in this crystal. Each was relaxed in r²SCAN in the first supercell and, if it was sound there, in the larger one, which decides. That lowered r²SCAN's own state by 0.34 eV at +4, 0.37 eV at +3, 1.15 eV at +2, 0.81 eV at +1, 0.88 eV at 0 and 0.53 eV at −1. Each form that we had reached so was also tried in PBEsol at any nearby charge where it seemed promising, and only the best were supplied.", "But for what was supplied, only its likeliest places and some random ones were calculated, so a lower one may have been missed.", "A guest that takes a host atom's site, and leaves that atom between the others, can count as this defect too, but the search often misses such forms. The values aren't compared with those of the two as separate defects, which may cost less.", "At a charge of +5 it has in effect taken one Si's site in the first supercell, so the atom without a site is the host's.", "At a charge of +3, +2, +1, 0 and −1 it has in effect taken one C's site in the first supercell, so the atom without a site is the host's.", "Only the nearest neighbours are listed, so longer bonds may be left out.", "Every value leaves out spin–orbit coupling, which in r²SCAN hardly changes the host's gap.", "The host was relaxed with its symmetry kept. On a coarser k-mesh that both codes took, VASP's gap with the supercell's PAW files differs from our DFT code's in HSE06 by +0.004 eV (+0.1%), and in DD-RSH-CAM by +0.027 eV (+0.8%).", "DD-RSH-CAM's share of exact exchange comes from the electronic permittivity in r²SCAN, and wasn't made self-consistent. Fitted to the screening in the random-phase approximation on r²SCAN's bands, its inverse range is 1.45 Å⁻¹.", "The search can still miss a lower structure. In 91 settled defects of a random sample, twelve further random starting structures at each charge that they held lowered the least energy at some Fermi level by over 0.1 eV in 11, in r²SCAN's first supercell. The median of those falls was 0.4 eV (17% of the gap), and the largest 1.9 eV. Counting unstable charges too, 27 of 424 states fell by over 0.1 eV. This record's values include no such further random structures.", "At a charge of +2, 0, −1 and −2, the stage with random starts replaced the search's earlier state, for a gain of under 0.5 eV. That earlier state didn't go on to any larger supercell or hybrid, where it could be the lower. ", "To scale any error here, 0.1 eV is 3.2% of this crystal's gap in HSE06. The tests and other runs of ours that the methods' notes cite mostly used earlier builds of the programs."], "on r²SCAN": ["Aligned by the mean electrostatic potential, HSE06's valence-band top lies 0.48 eV below r²SCAN's, and its conduction-band bottom 0.05 eV above r²SCAN's, whose gap is 2.61 eV with the supercell's settings. Unless it is said below, a deep level stays put while those edges move, so its depth changes by that edge's shift.", "With r²SCAN, VASP also relaxed the states that are stable or nearly so in a larger supercell, of 184 atoms whose images lie 13.0 Å apart, and corrected them likewise. That changed their energies by −0.02 eV at +5, +0.03 eV at +4, −0.12 eV at +3, −0.09 eV at +2, −0.04 eV at +1, −0.09 eV at 0 and −0.02 eV at −1. The results include those changes, while the structures and the relaxation that follows a capture are the first cell's. Any other charge takes the change of the nearest one that was repeated. Counting from the valence-band top, the first cell alone gave (+5/+3) at 0.40 eV; (+3/+2) at 0.62 eV; (+2/+1) at 1.05 eV; (+1/0) at 2.30 eV; (0/−1) at 2.58 eV.", "The level (+5/+3) takes more than one electron at once (negative U), and there the charge +4 lies 0.55 eV higher.", "At a charge of −1, it has 4 Si at 2.11 to 2.16 Å and 1 C at 2.57 Å, and one C atom has moved 2.5 Å away from it, and two C have formed a bond of 1.50 Å. At a charge of 0, with one unpaired electron and 48% of the atoms' spin on one C, it has 4 Si at 2.16 Å and 1 C at 2.53 Å, and one C atom has moved 2.6 Å away from it, and two C have formed a bond of 1.44 Å. At a charge of +1, with two unpaired electrons and 68% of the atoms' spin on two C, it has 4 Si at 2.17 to 2.20 Å, and one C atom has moved 3.1 Å away from it, and two C have formed a bond of 1.36 Å. At a charge of +2, with one unpaired electron and 59% of the atoms' spin on one C, it has 4 Si at 2.15 to 2.17 Å, and one C atom has moved 3.0 Å away from it, and two C have formed a bond of 1.32 Å. At a charge of +3, it has 4 Si at 2.15 to 2.18 Å, and one C atom has moved 3.1 Å away from it, and two C have formed a bond of 1.27 Å.", "At a charge of +2 the defect can capture an electron from the conduction-band bottom, which frees 2.03 eV. The atoms then rearrange, by 21.3 amu^½ Å in mass-weighted distance, and give 0.50 eV to phonons, so the emission peaks at 1.53 eV. Of that relaxation, 0.08 eV is the correction for the cell's size, mostly for the ions' polarisation beyond it. The motion and its forces are only those within the cell. An atom moves by 1.5 Å or more, even to the nearest copy of the final structure. Any error in HSE06's gap passes into these energies. So this capture's relaxation may include a step from one well to another, which one pair of parabolas doesn't describe, and no phonon energy, Huang–Rhys factor, barrier or width is given. In our tests of an earlier version of this method in GaN, emission peaks were 0.15 to 0.9 eV too low, or 4 to 26% of its gap.", "At a charge of +5 the correction for the cell's size is 5.3 eV. It takes the charge as a point, and hasn't been tested here at so high a charge, so what rests on that state is less sure than usual.", "With the Fermi level at the valence-band top, the formation energy is 19.07 eV at a charge of −3. By these runs that charge is never stable, and in a larger cell the defect may not keep it.", "The size correction reaches 5.3 eV in the first supercell, so the energy at a charge of +5, +4 and +3 is less sure. The level (+5/+3) lies inside r²SCAN's own valence band, and would leave the gap if it moved with that edge to HSE06's. Its structure at a charge of +5 isn't described here, and may differ by bonds that are broken or made. HSE06 often makes so wide a gap too narrow, by a few tenths of an eV or, in the widest, by over 2 eV, so levels may lie further from one edge or both than is given, and one just inside the true gap may be missed. The edges' error also passes into the formation energies of charged states, and of those with a shallow or localised carrier.", "The chemical potentials rest on energies at 0 K in r²SCAN, by our DFT code, of the elements, the host and any competing phases, each relaxed within its symmetry and searched for lower magnetic states in small cells. Those phases were picked from lists of known and predicted crystals by earlier calculations and learned potentials' estimates, so one may have been missed. Unmeasured cells that seem to be only the host with a little of the guest weren't counted."], "on HSE06": ["Our DFT code then relaxed the perfect cell and 15 of the defect's structures in HSE06, on the same lattice. The perfect cell's atoms hardly moved. The valence-band top and the gap of 3.14 eV are HSE06's by our DFT code for the crystal's own cell, whose atoms were relaxed likewise, but on a k-mesh and with its symmetry kept. That hardly changed the gap.", "At each structure's end our DFT code searched for a lower electronic state, with the net spin free. The atoms were held in that search, so it can miss a state that is lower only once they have moved. For the states that count it found none more than 0.03 eV lower.", "Last, this hybrid relaxed the defect straight from each supplied structure. At +4, +3, +2, +1, 0 and −1 that gave the state that counts, whose gain on relaxing is from there.", "With r²SCAN, VASP also relaxed the states that are stable or nearly so in a larger supercell, of 184 atoms whose images lie 13.0 Å apart, and corrected them likewise. That changed their energies by −0.02 eV at +5, +0.03 eV at +4, −0.12 eV at +3, −0.09 eV at +2, −0.04 eV at +1, −0.09 eV at 0 and −0.02 eV at −1. HSE06 wasn't run in that cell, and its energies at those charges are given the same changes. Any other charge takes the change of the nearest one that was repeated.", "As the Fermi level rises through the gap, the defect's charge goes from +5 to +3, then +2, then +1, then 0, then −1. (+5/+3) lies 0.41 eV above the valence-band top and 2.73 eV below the conduction-band bottom. It takes more than one electron at once (negative U), and there the charge +4 lies 0.52 eV higher. (+3/+2) lies 0.57 eV above the valence-band top and 2.57 eV below the conduction-band bottom. (+2/+1) lies 1.02 eV above the valence-band top and 2.11 eV below the conduction-band bottom. (+1/0) lies 2.05 eV above the valence-band top and 1.09 eV below the conduction-band bottom. (0/−1) lies 2.53 eV above the valence-band top and 0.61 eV below the conduction-band bottom.", "Counting from the valence-band top, the study from r²SCAN's energies, in the same gap, has (+5/+3) at 0.35 eV; (+3/+2) at 0.64 eV; (+2/+1) at 1.11 eV; (+1/0) at 2.25 eV; (0/−1) at 2.64 eV.", "At a charge of −1, it has 4 Si at 2.12 to 2.16 Å and 1 C at 2.57 Å, and one C atom has moved 2.5 Å away from it, and two C have formed a bond of 1.50 Å. At a charge of 0, with one unpaired electron and 31% of the atoms' spin on one C, it has 4 Si at 2.16 Å and 1 C at 2.54 Å, and one C atom has moved 2.6 Å away from it, and two C have formed a bond of 1.44 Å. At a charge of +1, with two unpaired electrons and 53% of the atoms' spin on two C, it has 4 Si at 2.17 Å, and one C atom has moved 3.0 Å away from it, and two C have formed a bond of 1.36 Å. At a charge of +2, with one unpaired electron and 44% of the atoms' spin on one C, it has 4 Si at 2.15 to 2.17 Å, and one C atom has moved 3.0 Å away from it, and two C have formed a bond of 1.31 Å. At a charge of +3, it has 4 Si at 2.14 to 2.18 Å, and one C atom has moved 3.1 Å away from it, and two C have formed a bond of 1.27 Å.", "The defect's own relaxation in HSE06 gained 0.00 eV at +5, 0.01 eV at +4, 0.03 eV at +3, 0.02 eV at +2, 0.01 eV at +1, 0.01 eV at 0, 0.01 eV at −1, 0.02 eV at −2 and 0.02 eV at −3.", "At a charge of 0 the defect can capture a hole from the valence-band top, which frees 2.05 eV. The atoms then rearrange, by 21.3 amu^½ Å in mass-weighted distance, and give 1.07 eV to phonons, so the emission peaks at 0.98 eV. Of that relaxation, 0.08 eV is the correction for the cell's size, mostly for the ions' polarisation beyond it. The motion and its forces are only those within the cell. An atom moves by 1.5 Å or more, even to the nearest copy of the final structure. Any error in HSE06's gap passes into these energies. So this capture's relaxation may include a step from one well to another, which one pair of parabolas doesn't describe, and no phonon energy, Huang–Rhys factor, barrier or width is given. This hybrid's light, as it's calculated here, wasn't checked against measurement.", "At a charge of +5 the correction for the cell's size is 4.0 eV. It takes the charge as a point, and hasn't been tested here at so high a charge, so what rests on that state is less sure than usual.", "HSE06 often makes so wide a gap too narrow, by a few tenths of an eV or, in the widest, by over 2 eV, so levels may lie further from one edge or both than is given, and one just inside the true gap may be missed.", "The search can miss holes that are trapped on separate anions, and the hybrid was given a further start for them only where its notes say so, on one choice of atoms. So a state with several holes may lie lower than any here, by some tenths of an eV or more, which would move or add levels on the valence band's side."], "on DD-RSH-CAM": ["Our DFT code then relaxed the perfect cell and 15 of the defect's structures in DD-RSH-CAM, on the same lattice. The perfect cell's atoms hardly moved. The valence-band top and the gap of 3.34 eV are DD-RSH-CAM's by our DFT code for the crystal's own cell, whose atoms were relaxed likewise, but on a k-mesh and with its symmetry kept. That hardly changed the gap. DD-RSH-CAM's share of exact exchange falls from 100% at short range to 15% at long range, which is the inverse of the crystal's electronic permittivity, and is half way between at 0.3 Å.", "At each structure's end our DFT code searched for a lower electronic state, with the net spin free. The atoms were held in that search, so it can miss a state that is lower only once they have moved. For the states that count it found none more than 0.03 eV lower.", "Last, this hybrid relaxed the defect straight from each supplied structure. At +4, +3, +2, +1, 0 and −1 that gave the state that counts, whose gain on relaxing is from there.", "With r²SCAN, VASP also relaxed the states that are stable or nearly so in a larger supercell, of 184 atoms whose images lie 13.0 Å apart, and corrected them likewise. That changed their energies by −0.02 eV at +5, +0.03 eV at +4, −0.12 eV at +3, −0.09 eV at +2, −0.04 eV at +1, −0.09 eV at 0 and −0.02 eV at −1. DD-RSH-CAM wasn't run in that cell, and its energies at those charges are given the same changes. Any other charge takes the change of the nearest one that was repeated.", "As the Fermi level rises through the gap, the defect's charge goes from +5 to +3, then +2, then +1, then 0, then −1. (+5/+3) lies 0.51 eV above the valence-band top and 2.83 eV below the conduction-band bottom. It takes more than one electron at once (negative U), and there the charge +4 lies 0.56 eV higher. (+3/+2) lies 0.73 eV above the valence-band top and 2.61 eV below the conduction-band bottom. (+2/+1) lies 1.18 eV above the valence-band top and 2.16 eV below the conduction-band bottom. (+1/0) lies 2.22 eV above the valence-band top and 1.12 eV below the conduction-band bottom. (0/−1) lies 2.67 eV above the valence-band top and 0.67 eV below the conduction-band bottom.", "Counting from the valence-band top, the study from r²SCAN's energies, in HSE06's gap of 3.1 eV, has (+5/+3) at 0.35 eV; (+3/+2) at 0.64 eV; (+2/+1) at 1.11 eV; (+1/0) at 2.25 eV; (0/−1) at 2.64 eV. That puts (+5/+3) 2.79 eV, (+3/+2) 2.50 eV, (+2/+1) 2.03 eV, (+1/0) 0.89 eV and (0/−1) 0.49 eV below HSE06's conduction-band bottom.", "At a charge of −1, it has 4 Si at 2.12 to 2.16 Å and 1 C at 2.57 Å, and one C atom has moved 2.5 Å away from it, and two C have formed a bond of 1.50 Å. At a charge of 0, with one unpaired electron and 31% of the atoms' spin on one C, it has 4 Si at 2.16 Å and 1 C at 2.54 Å, and one C atom has moved 2.6 Å away from it, and two C have formed a bond of 1.44 Å. At a charge of +1, with two unpaired electrons and 53% of the atoms' spin on two C, it has 4 Si at 2.16 to 2.19 Å, and one C atom has moved 3.0 Å away from it, and two C have formed a bond of 1.36 Å. At a charge of +2, with one unpaired electron and 44% of the atoms' spin on one C, it has 4 Si at 2.15 to 2.17 Å, and one C atom has moved 3.0 Å away from it, and two C have formed a bond of 1.31 Å. At a charge of +3, it has 4 Si at 2.14 to 2.18 Å, and one C atom has moved 3.1 Å away from it, and two C have formed a bond of 1.27 Å.", "The defect's own relaxation in DD-RSH-CAM gained 0.00 eV at +5, 0.01 eV at +4, 0.03 eV at +3, 0.02 eV at +2, 0.01 eV at +1, 0.01 eV at 0, 0.01 eV at −1, 0.02 eV at −2 and 0.02 eV at −3.", "At a charge of +2 the defect can capture an electron from the conduction-band bottom, which frees 2.16 eV. The atoms then rearrange, by 21.3 amu^½ Å in mass-weighted distance, and give 0.53 eV to phonons, so the emission peaks at 1.63 eV. Of that relaxation, 0.08 eV is the correction for the cell's size, mostly for the ions' polarisation beyond it. The motion and its forces are only those within the cell. An atom moves by 1.5 Å or more, even to the nearest copy of the final structure. Any error in DD-RSH-CAM's gap passes into these energies. So this capture's relaxation may include a step from one well to another, which one pair of parabolas doesn't describe, and no phonon energy, Huang–Rhys factor, barrier or width is given. This hybrid's light, as it's calculated here, wasn't checked against measurement.", "At a charge of +5 the correction for the cell's size is 4.0 eV. It takes the charge as a point, and hasn't been tested here at so high a charge, so what rests on that state is less sure than usual.", "The search can miss holes that are trapped on separate anions, and the hybrid was given a further start for them only where its notes say so, on one choice of atoms. So a state with several holes may lie lower than any here, by some tenths of an eV or more, which would move or add levels on the valence band's side."]}, "run_times": ["HSE06 single point, with a search for lower states, in our DFT code (96 atoms): 147 s on 8 vCPUs (AMD EPYC).", "HSE06 relaxation, with a search for lower states, in our DFT code, 3 runs (96 to 97 atoms): 65 to 736 s each on 8 vCPUs (AMD EPYC, Intel Xeon).", "HSE06 band edges of the host in our DFT code, 2 runs (8 atoms): 6 to 9 s each on 16 vCPUs (AMD EPYC).", "HSE06 relaxation of the host's own cell in our DFT code (8 atoms): 11 s on 8 vCPUs (AMD EPYC).", "HSE06 relaxation, with a search for lower states, in our DFT code, 7 runs (97 atoms): 13 to 27 s each on one H200.", "DD-RSH-CAM single point, with a search for lower states, in our DFT code (96 atoms): 237 s on 8 vCPUs (AMD EPYC).", "DD-RSH-CAM relaxation, with a search for lower states, in our DFT code, 3 runs (96 to 97 atoms): 75 to 625 s each on 8 vCPUs (AMD EPYC).", "DD-RSH-CAM band edges of the host in our DFT code, 2 runs (8 atoms): 7 to 9 s each on 16 vCPUs (AMD EPYC).", "DD-RSH-CAM relaxation of the host's own cell in our DFT code (8 atoms): 19 s on 8 vCPUs (AMD EPYC).", "DD-RSH-CAM relaxation, with a search for lower states, in our DFT code, 7 runs (97 atoms): 17 to 43 s each on one H200.", "HSE06 relaxation, with a search for lower states, in our DFT code, 7 runs (97 atoms): 13 to 19 s each on one H100.", "HSE06 single point, with a search for lower states, in our DFT code (97 atoms): 12 s on one H100.", "DD-RSH-CAM relaxation, with a search for lower states, in our DFT code, 7 runs (97 atoms): 18 to 25 s each on one H100.", "DD-RSH-CAM single point, with a search for lower states, in our DFT code (97 atoms): 16 s on one H100.", "HSE06 single point of a reference in our DFT code (4 atoms): 16 s on 8 vCPUs (AMD EPYC).", "r²SCAN single point, with a search for lower states, in our DFT code, 7 runs (96 to 97 atoms): 39 to 120 s each on 8 vCPUs (AMD EPYC, AMD EPYC 9755, Intel Xeon).", "r²SCAN single point of a reference in our DFT code (4 atoms): 3 s on 8 vCPUs (AMD EPYC).", "G₀W₀ of the host in our DFT code (8 atoms): 7 s on 16 vCPUs (AMD EPYC).", "G₀W₀ of a doped supercell in our DFT code, 2 runs (97 atoms): 84 to 88 s each on 16 vCPUs (AMD EPYC 9755)."]}